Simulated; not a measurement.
{"property": "formation energy of a vacancy, by several methods", "host": "HfZrO4", "host_structure": "ordered ferroelectric", "defect": "neutral vacancy of O, on that one of its 4 unlike sites whose bonds in r²SCAN's perfect crystal are about Hf 2.04, Hf 2.14, Zr 2.17 Å", "charge": 0, "unpaired_electrons": 0, "definition": "The energy to take one atom of O out of the crystal and into half a free O₂ molecule in its triplet, which each method calculates in a box of 11 Å at Γ, with no empirical correction. The vacancy was relaxed from one slightly shaken start, and no other form or spin was sought. The neutral state needn't be the stable one.", "in_every_method": "The structures are r²SCAN's, in fixed supercells on the host's r²SCAN lattice, and the other methods' values are at those. A method shares the doubts of those that it builds on. There is no zero-point, thermal or spin–orbit term, and the two functionals have no added dispersion term. The values are for supercells with no spin polarisation, and a state with opposite moments on two parts of the defect can be lower.", "check_against_measurements": "The measured energies are few and unsure, and were converted to these references. Those of O vacancies are in MgO, SrO, BaO, Cu₂O and ThO₂, where ThO₂'s is of an ionised vacancy, and the methods agree far better with each other than with MgO's, BaO's and ThO₂'s. Those of F centres are in CsCl, CsBr and CsI.", "methods": [{"method": "r²SCAN", "program": "dft", "how": "Plane-wave PAW DFT at 520 eV, in 240 sites. The structures were relaxed with Γ alone, and the value is from single points with one mean-value k-point.", "known_error": "It missed 5 measured O vacancies by 0.98 eV on average (at worst 1.89 too low), and 3 F centres by 0.27.", "formation_energy_eV": 6.71}, {"method": "HSE06", "program": "dft", "how": "r²SCAN's value, plus the change from r²SCAN to HSE06 in self-consistent single points, in 96 sites at 520 eV with 2×2×2 k-points.", "known_error": "It missed 5 measured O vacancies by 1.25 eV on average (at worst 2.31 too low), and 3 F centres by 0.53.", "formation_energy_eV": 6.46}, {"method": "RPA+ on r²SCAN's orbitals", "program": "dft", "how": "r²SCAN's value, plus the change from r²SCAN to exact exchange with random-phase correlation and a local short-range correction, evaluated once on r²SCAN's orbitals. That is for the whole cell of 96 sites at 500 eV, without the cores' correlation, at the one k-point (½, ½, 0).", "known_error": "It missed 5 measured O vacancies by 0.90 eV on average (at worst 1.82 too low), and 3 F centres by 0.13.", "formation_energy_eV": 6.75, "each_run_with_its_scf": ["39.3 minutes on 32 vCPUs, with 33 GiB", "42.2 minutes on 32 vCPUs, with 30 GiB", "0.5 minutes on 32 vCPUs, with 3 GiB"]}, {"method": "RPA+ on HSE06's orbitals", "program": "dft", "how": "HSE06's value, plus the change from HSE06 to exact exchange with random-phase correlation and a local short-range correction, evaluated once on HSE06's orbitals. That is for the whole cell of 96 sites at 500 eV, without the cores' correlation, at the one k-point (½, ½, 0).", "known_error": "It missed 5 measured O vacancies by 0.86 eV on average (at worst 1.76 too low), and 3 F centres by 0.12.", "formation_energy_eV": 6.82, "each_run_with_its_scf": ["58.2 minutes on 60 vCPUs, with 48 GiB", "72.7 minutes on 60 vCPUs, with 45 GiB", "1.1 minutes on 32 vCPUs, with 3 GiB"]}, {"method": "CCSD(T) embedded in RPA+", "program": "dft", "how": "The value in RPA+ on HSE06's orbitals, plus the change when coupled cluster with singles, doubles and perturbative triples replaces it for 60 electrons on and around 1 O, 2 Hf and 1 Zr in the perfect crystal, and for the same region with its defect, in the same cell and at the same k-point. It keeps about 8 to 11 virtual natural orbitals for each occupied one, with an MP2 correction for more. The rest of the crystal stays in RPA+. The molecule is wholly in CCSD(T).", "known_error": "It missed 5 measured O vacancies by 0.84 eV on average (at worst 1.71 too low), and 3 F centres by 0.05. More virtual orbitals raised MgO's by 0.03 eV, but a Schottky pair's in NaCl by 0.27. No larger region was tried, and it could move a value by tenths of an eV.", "formation_energy_eV": 6.99, "each_run_with_its_scf_and_rpa": ["113.9 minutes on 60 vCPUs, with 48 GiB", "120.5 minutes on 60 vCPUs, with 45 GiB", "1.1 minutes on 32 vCPUs, with 3 GiB", "3.3 minutes on 32 vCPUs, with 8 GiB"]}], "warnings_in_those_runs": {"correlation_precision": "With these settings, the correlated method runs partly below double precision."}, "structures": {"about": "r²SCAN's places in the smaller cell, in Å, of the atoms near the change, in the perfect crystal and then with each defect. A star marks CCSD(T)'s region.", "unit_cell_ang": [[0.0, -5.051, 0.0], [-5.079, 0.0, 0.0], [0.016, 0.0, -5.266]], "supercell_ang": [[0.032, 0.0, -10.531], [0.016, -10.103, -5.266], [-10.141, 0.0, -5.266]], "atoms": ["O* 0.00 0.00 0.00 → absent", "Hf* 0.70 1.69 0.90 → 0.70 1.68 0.88", "Hf* 0.71 -1.02 -1.74 → 0.73 -1.02 -1.75", "Zr* -1.83 -1.01 0.56 → -1.84 -1.00 0.56", "O -0.55 -2.38 -0.69 → -0.55 -2.30 -0.69", "O -0.01 0.67 2.63 → -0.03 0.63 2.56", "O 0.01 0.67 -2.63 → 0.02 0.67 -2.60", "O -0.55 2.67 -0.69 → -0.53 2.66 -0.67", "O 2.53 -0.03 -1.23 → 2.53 -0.03 -1.24", "O -2.55 -0.03 -1.23 → -2.56 -0.04 -1.22", "O -0.56 -2.00 1.94 → -0.56 -2.01 1.94", "O 2.52 0.70 1.41 → 2.51 0.70 1.40", "O -2.56 0.70 1.41 → -2.56 0.71 1.40", "O 1.97 -2.38 -0.49 → 1.98 -2.41 -0.51", "Zr -1.82 1.68 -2.07 → -1.80 1.65 -2.04"]}, "run_times": ["r²SCAN relaxation of the crystal, in the DFT code (12 atoms): 40 s on 16 vCPUs (AMD EPYC).", "r²SCAN relaxation, in the DFT code, 3 runs (2 to 239 atoms): 8 to 51 s each on 16 vCPUs (AMD EPYC).", "r²SCAN single point, in the DFT code, 5 runs (2 to 240 atoms): 11 to 76 s each on 16 vCPUs (AMD EPYC).", "HSE06 single point, in the DFT code, 3 runs (2 to 96 atoms): 15 to 251 s each on 16 vCPUs (AMD EPYC).", "RPA+ single point on r²SCAN's orbitals, in the DFT code, 2 runs (95 to 96 atoms): 2,359 to 2,536 s each on 32 vCPUs (AMD EPYC).", "RPA+ single point, in the DFT code, 2 runs (2 atoms): 34 to 67 s each on 32 vCPUs (Intel Xeon).", "RPA+ single point on HSE06's orbitals, in the DFT code, with no result, 2 runs (95 to 96 atoms): 972 to 1,058 s each on 32 vCPUs (AMD EPYC).", "RPA+ single point on HSE06's orbitals, in the DFT code, 2 runs (95 to 96 atoms): 3,494 to 4,360 s each on 60 vCPUs (Intel Xeon).", "CCSD(T) within RPA+ single point on HSE06's orbitals, in the DFT code, with no result, 2 runs (95 to 96 atoms): 889 to 964 s each on 32 vCPUs (AMD EPYC).", "CCSD(T) within RPA+ single point on HSE06's orbitals, in the DFT code, 2 runs (95 to 96 atoms): 6,833 to 7,234 s each on 60 vCPUs (Intel Xeon).", "CCSD(T) within RPA+ single point, in the DFT code (2 atoms): 201 s on 32 vCPUs (Intel Xeon)."]}